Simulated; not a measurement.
{"formula": "CaNi2(P2O7)2", "space_group": "P1", "property": "effective masses", "method": {"name": "r²SCAN+U without spin–orbit coupling or phonons, as the bare bands' conductivity masses, averaged over each edge's carriers at 300 K", "program": "The DFT code and BoltzTraP2 26.3.1"}, "notes": ["A carrier's mass is the harmonic mean over directions.", "The distance to the next band is the least at one k-point, among the states within 0.1 eV of the edge.", "The moments are held in their order, which a real crystal may have lost at 300 K. Another order, even of nearly the same energy, can halve or double a heavy mass.", "Values are capped at 50 mₑ. A heavier mass is only rough, and the interpolation's noise can make it far too light.", "These masses can depend strongly on the U, and with the same U two codes differed by a quarter in one of our tests. Real carriers in such a crystal may hop as small polarons, which are left out.", "The remaining notes are on the crystal's structure and ground state.", "In our tests on oxides, the gap in r²SCAN with a U missed measured ones by 0.5 eV on average, and was about as often too wide as too narrow.", "r²SCAN+U can choose the wrong magnetic order, or give one to a crystal that really has none."], "caution": "Some of these results are doubtful; see the notes after them.", "structure": {"cell": {"a": 6.425, "b": 6.544, "c": 6.437, "alpha": 67.09, "beta": 88.53, "gamma": 84.12}, "sites": [["Ca", "1a", -0.0246, 0.0277, -0.0611], ["Ni", "1a", 0.2226, 0.1703, 0.387], ["Ni", "1a", 0.5112, 0.3751, 0.9662], ["P", "1a", 0.0057, 0.5015, 0.9343], ["P", "1a", 0.2468, 0.6386, 0.5059], ["P", "1a", 0.4892, 0.9058, 0.8459], ["P", "1a", 0.7313, 0.0556, 0.4269], ["O", "1a", 0.0703, 0.6469, 0.6802], ["O", "1a", 0.203, 0.4673, 0.4115], ["O", "1a", 0.1925, 0.3204, 0.0369], ["O", "1a", 0.2456, 0.8746, 0.3367], ["O", "1a", 0.2821, 0.0225, 0.7252], ["O", "1a", 0.4522, 0.5336, 0.6364], ["O", "1a", 0.4733, 0.6712, 1.0072], ["O", "1a", 0.5396, 0.2124, 0.3066], ["O", "1a", 0.5853, 0.0596, 0.9371], ["O", "1a", 0.6483, 0.8837, 0.6561], ["O", "1a", 0.8131, 0.922, 0.2889], ["O", "1a", 0.8247, 0.3775, 0.9159], ["O", "1a", 0.909, 0.1571, 0.4892], ["O", "1a", 0.9614, 0.6619, 0.0451]], "relaxed_in": "r²SCAN+U (U = 2.4 eV on Ni)", "starting_structure": "a calculated one from the Materials Project"}, "values": {"electron_mass_mₑ": 32, "electron_masses_by_direction_mₑ": {"at 5° from [1−11]": 12, "at 20° from [011]": "over 50", "at 17° from [11−1]": "over 50"}, "electron_density_of_states_mass_mₑ": 16, "effective_density_of_conduction_states_at_300_K_per_cm3": 1.6e+21, "distance_to_the_next_conduction_band_of_its_spin_eV": 0.15, "hole_mass_mₑ": 12, "hole_masses_by_direction_mₑ": {"at 15° from [1−11]": 6.7, "at 18° from [011]": 14, "at 4° from [11−1]": 28}, "hole_density_of_states_mass_mₑ": 7.7, "effective_density_of_valence_states_at_300_K_per_cm3": 5.4e+20, "distance_to_the_next_valence_band_of_its_spin_eV": 0.02}, "ground_state": {"method": "r²SCAN+U", "program": "dft", "energy_above_hull_meV_per_atom": 109, "magnetic_order": "antiferromagnetic"}, "notes_on_the_results": {"notes": ["Electrons: 11.8 mₑ at 5° from [1−11], 120 at 20° from [011] and 820 at 17° from [11−1], with a harmonic mean of 31.9. Their density-of-states mass, with all bands and valleys, is 16.0 mₑ. At the edge's own wavevector, the next band of its spin lies 0.25 eV higher. Among the states within 0.1 eV of the edge, that vertical distance falls to about 0.15 eV.", "The gap of these bands, 0.40 eV, is well under HSE06's, 1.11, but HSE06 can overstate the gaps of such compounds, so either may be the nearer.", "The real crystal may be a metal, without these band edges.", "The magnetic cell is twice as large as the crystal's primitive cell. That folds the bands, so the next band can be the same one, brought from another wavevector."], "on_the_method": {"known_error": "We have no test on magnets or on bands as narrow as its electrons' and holes', whose masses depend strongly on the functional and the U, and whose real carriers often hop as small polarons."}}, "run_times": {"this_property": ["r²SCAN+U single point with band energies, 7 runs (42 atoms, 90 k-points, spin-polarised): from 86 s (bands at 1 k-point) to 5.4 min (bands at 160 k-points) on 16 vCPUs (AMD EPYC), summing to 27 min.", "BoltzTraP2, band interpolation and Boltzmann transport (42 atoms, 18 bands, 305 irreducible k-points): 5 s on 4 vCPUs (AMD EPYC).", "Together these used 7.3 vCPU-hours."]}}